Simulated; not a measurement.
{"formula": "Sc3AuN", "space_group": "Pm-3m", "property": "optical response and colour of a metal", "method": {"name": "r²SCAN", "program": "dft", "known_error": "In our tests on 21 metals, its reflectance near 633 nm missed the measured one by 4 percentage points in the median, but by 19 to 28 in copper, TiN and AuAl₂, and in an earlier test by 38 in VN."}, "notes": ["The spectrum is that of independent particles, without local fields or spin–orbit coupling. The free electrons' damping isn't calculated, but taken as 0.1 eV. The transitions between bands are smeared by 0.1 eV, and their lifetimes, which would smooth peaks and dips, are left out.", "A reflectance is a flat surface's at normal incidence, and the colour is that of its mirror reflection in daylight. They and ε are means over polarisations. The film is free-standing and has that mean ε, and the sunlight is AM1.5G. The sphere is far smaller than the wavelength, and a value for a range is a mean over photon energy. The dip is the lowest clear local minimum from 390 to 750 nm, and its place is only rough.", "r²SCAN puts the filled d bands of Au too high, so any transitions from them begin too low, in a true metal by some tenths of an eV. These are the figures of the magnetic order that is given, and can change much with that order. The plasma energy and colour can be far off if the moments are false.", "The lowest plasmon is taken as the first energy at which ε₁ rises through zero with an ε₂ under 2, or under 5 if that zero is sharp. The strongest peak of energy loss can lie far higher. Over 8 eV ε₁ often grazes zero, so the plasmon can be many eV wide, and another zero could have counted. Its energy hasn't been tested against measurement."], "caution": "The crystal's structure or ground state is in some doubt; see the notes after the results.", "values": {"unscreened_plasma_energy_of_free_electrons_eV": 2.45, "lowest_plasmon_eV": 12.61, "interband_onset_eV": null, "reflectance_percent": {"450 nm": 42, "550 nm": 50, "633 nm": 41, "650 nm": 39}, "permittivity_at_633_nm": {"ε1": 11, "ε2": 13}, "dip_in_reflectance": {"wavelength_nm": 410, "reflectance_percent": 25}, "interband_ε2": {"0.5 eV": 47, "0.75 eV": 17, "1 eV": 13, "1.25 eV": 12, "1.5 eV": 11, "2 eV": 14, "3 eV": 5.4, "5 eV": 8.4}, "colour_CIELAB": {"L*": 74, "a*": -9, "b*": 8, "C*": 12}, "sunlight_absorbed_by_an_opaque_piece_percent": 56, "daylight_through_a_10_nm_film_percent": 27, "absorption_of_a_small_sphere_in_water_um2_per_um3": {"400 to 700 nm": 18, "700 to 1350 nm": 7.8}, "mean_interband_ε2_from_800_to_2500_nm": 17}, "structure": {"cell": {"a": 4.383}, "sites": [["Sc", "3c", 0, 0.5, 0.5], ["Au", "1a", 0, 0, 0], ["N", "1b", 0.5, 0.5, 0.5]], "relaxed_in": "r²SCAN", "starting_structure": "a calculated one from the Open Quantum Materials Database"}, "ground_state": {"method": "r²SCAN", "program": "dft", "energy_above_hull_meV_per_atom": 44, "magnetic_order": "ferromagnetic", "kind_of_order_is_decided_in_this_method": false}, "notes_on_the_results": {"notes": ["The mean ε₁ first rises through zero at 0.93 eV, but with an ε₂ of 14 that is too damped to count as a plasmon. The lowest zero that is sharp, or has little loss, is the plasmon at 12.61 eV.", "Up to 8 eV, the mean ε₂ of the transitions between bands has local peaks of 19 at 2.2 eV, 11 at 3.4 eV and 9.9 at 5.5 eV. It is already over 1 at 0.3 eV, the lowest energy that is looked at, so no onset is given. A clear window, in which it stays under 1 just above the plasmon, is looked for only where the plasmon lies under 5 eV.", "Between 0.5 and 5 eV, a small sphere of it in water absorbs with its most prominent peak at 2.84 eV, where its cross-section for each volume is 35 μm² per μm³ and ε is −0.14 + 6.9i. By 5 eV that cross-section has risen further, to 48. The sphere's plasmon needs ε₁ near −3.5 and a small ε₂.", "The remaining notes are on the crystal's structure and ground state.", "The crystal lies 44 meV per atom above another structure of this formula, one from OQMD in space group Imma.", "The magnetic order is undecided, since the lowest states are too close to rank with confidence. DFT often gives a metal weak moments that the real one lacks, so this one's may not be real."]}, "run_times": {"this_property": ["r²SCAN single point with independent-particle optics (5 atoms, 11×11×11 k-mesh, 71 bands, k·p interpolation between the k-points, spin-polarised): 69 s on 4 vCPUs (Intel Xeon)."]}}